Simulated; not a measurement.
{"formula": "Sc2VTe4", "space_group": "Cm", "property": "band gap", "method": {"name": "HSE06, without phonons or spin–orbit coupling", "program": "dft", "known_error": "In our tests on 44 magnetic insulators of 3d metals, HSE06 missed the measured gap, mostly an edge of absorption, by 0.7 eV on average, and was usually too wide."}, "notes": ["Whether the gap is direct is judged in the zone of the magnetic cell, which is twice as large as the crystal's primitive cell and folds its bands.", "HSE06 can open a false gap in a magnetic chalcogenide, pnictide or intermetallic compound of V, Cr, Fe, Co or Ni that is really a metal, or make a real gap far too wide: in one of our tests three times the measured one.", "HSE06 with spin–orbit coupling isn't set up here for magnets.", "Spin–orbit coupling, which is left out, may change this gap.", "The remaining notes are on the crystal's structure and ground state.", "r²SCAN+rVV10 can choose the wrong magnetic order, or give one to a crystal that really has none."], "values": {"band_gap_eV": 0.9, "gap_type": "indirect", "least_direct_gap_eV": 0.96, "band_gap_with_spin_orbit_eV": null}, "structure": {"cell": {"a": 14.959, "b": 4.059, "c": 7.108, "beta": 117.18}, "sites": [["Sc", "2a", 0, 0, 0], ["Sc", "2a", 0.2602, 0, 0.2872], ["V", "2a", 0.5125, 0, 0.5727], ["Te", "2a", 0.139, 0, 0.8323], ["Te", "2a", 0.3717, 0, 0.7386], ["Te", "2a", 0.6246, 0, 0.3267], ["Te", "2a", 0.8949, 0, 0.2702]], "relaxed_in": "r²SCAN+rVV10", "starting_structure": "a calculated one, made by putting other elements into a structure from the Materials Project or the Crystallography Open Database and relaxing it with the learned potential PET-OMat"}, "ground_state": {"method": "r²SCAN+rVV10", "program": "dft", "energy_above_hull_meV_per_atom": 11, "band_gap_eV": 0.57, "band_gap_with_spin_orbit_eV": 0.29, "magnetic_order": "antiferromagnetic"}, "run_times": {"this_property": ["HSE06 single point with band energies (14 atoms, 3×3×3 k-mesh, bands at 10 k-points, spin-polarised): 2.8 min on 16 vCPUs (AMD EPYC).", "PBEsol+U single point, 2 runs (14 atoms, 8 k-points, spin-polarised): 12 to 15 s each on 4 vCPUs (AMD EPYC).", "PBEsol+U search for the lowest filling of the orbitals (14 atoms, 8 k-points, spin-polarised, light settings): 23 s on 4 vCPUs (AMD EPYC).", "HSE06 single point with band energies (14 atoms, 3×3×3 k-mesh, bands at 10 k-points, spin-polarised): 12 min on 16 vCPUs (AMD EPYC).", "Together these used 4.1 vCPU-hours."]}}